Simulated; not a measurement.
{"property": "hyperfine couplings of a paramagnetic defect, as ESR and ENDOR would see them", "host": "θ-Al₂O₃", "formula": "Al2O3", "defect": "Hf on a site of Al next to an interstitial H", "symbol": "Hf_Al–H_i", "charge": -1, "spin_S": "1/2", "lies_on": "site 2 of Al's 2 kinds (6 O at a mean 1.93 Å in the crystal)", "method": "Every coupling is calculated by DFT, and not measured, in the plane-wave PAW program VASP 6.6.1 (a patched build), with the tensors as in Szász, Hornos, Marsman and Gali (Phys. Rev. B 88, 075202). Each is under its method's name: the screened hybrid HSE06; DD-PBE0, an unscreened hybrid with a share of 1/ε∞ = 0.332 of exact exchange (with ε∞ from r²SCAN in our DFT code); the meta-GGA r²SCAN; or the GGA PBEsol. With less exact exchange a trapped carrier tends to spread further. The cell has 190 sites, on r²SCAN's lattice from our DFT code, with the Γ point alone, a cutoff of 400 eV and the PAW files Al_GW, H, Hf_sv and O. The starting structure and the spin came from an earlier search over sites, shapes and spins, in r²SCAN and HSE06 in our DFT code. HSE06 relaxed it at that spin, aiming at forces under 0.05 eV/Å. Each method was then made self-consistent at that one structure and spin, from HSE06's orbitals. The contact term includes VASP's perturbative term for the core's polarisation at O, which VASP finds with a GGA's potential in every method. It leaves out the frozen core's polarisation at Al and Hf. No quadrupole coupling is given for Hf, as the field gradient there depends too much on the PAW file or on spin–orbit coupling. The calculation is scalar-relativistic, with no spin–orbit coupling, and so has no g shift and no orbital term. It has no vibrations either. Nuclear spins, moments and abundances are from EasySpin's table, after Stone (IAEA INDC(NDS)-0658 and 0650).", "lab_check": "Couplings of a host's own d metal, or of a guest like it, with spin in its d shell are hardly checked, and may be as poor as those of other transition metals. For transition-metal guests' own nuclei, the method missed its check against 28 measured couplings: HSE06's median error in a coupling's size was 39%, with 8 within 30%. DD-PBE0's was 39%, r²SCAN's 51% and PBEsol's 48%. Even the 16 d³ and d⁵ ions of V to Fe, which have little orbital moment, were all too small in size in HSE06, by 30 to 57%. The 5 d⁷ and d⁸ ions of Co, Ni and Cu, whose orbital term is left out, were all too large, by 15 to 216%. For nuclei other than transition-metal guests' own, the method passed its check against 73 measured couplings of 45 centres: HSE06's median error in a coupling's size was 7%, with 65 within 30%. DD-PBE0's was 7%, r²SCAN's 10% and PBEsol's 19%. HSE06's median error in 16 measured quadrupole couplings' sizes was 8%, and 58 of 71 centres had the point group of their source's model. Signs weren't checked, and many of the measured values were read from abstracts or from others' tables. Another 8 measured centres have no finished calculation.", "known_error": "In tests in HSE06 on a few centres, the largest coupling of the atom with the most spin changed by up to 7% in a cell twice as large (5 centres, in SiC, AlN, Si₃N₄ and HfO₂), by up to 3% with a higher cutoff and finer grids (9 centres), and by under 1% when relaxed further (10). In the first two of those tests, weaker couplings changed by up to 11% and 6%. All of those were at the Γ point. For five more centres in smaller cells of InGaZnO₄, In₂O₃ and ZnO, three of them at a mean-value point, the higher cutoff and finer grids changed none by over 4%. In narrower gaps the spin reaches further, and the errors are larger: for Se⁺ in Si, in PBEsol, 512 sites on a mesh changed the nearest Si's coupling by about 20%, and a weaker one by over a factor of two. Each PAW file was tested on a few small radicals or free ions, against all-electron X2C in PySCF in the same functional, with the coupling's operator by our own code. Each isotope below has VASP's error in a for the worst test with s-like spin, and for the worst with pure p or d spin, whose a comes from polarisation alone, where there was such a test. Those errors are percentages of the all-electron HSE06 value, and a positive one lies on the side away from zero. With p or d spin, much of r²SCAN's and PBEsol's difference from HSE06 in a is this error in the core's treatment, so b and the atoms' spins compare the functionals more fairly. The field gradients weren't tested in that way. Quadrupole couplings of B, Zn, Ga, Ge and In may be somewhat off. Searching 61 defects again, with three times the random moves, found a lower state at 7 of their 183 stable charges (4%).", "definitions": "Couplings are for H = S·A·I, with the state's whole spin S, and include the sign of the isotope's magnetic moment. The isotropic part a is the contact term. The axial part b is half of the dipolar principal value of largest size, so an axial tensor has a + 2b along its axis and a − b across it. At g = 2, 28.0 MHz splits a line by 1 mT. Vzz is the electric field gradient's principal value of largest size, and η is |Vxx − Vyy|/|Vzz|. In the methods other than HSE06, b and Vzz are from the principal values whose axes lie nearest to HSE06's. An atom's spin is the net spin, in electrons, of all the space that is nearer to it than to any other atom, so a vacancy's is shared among its neighbours. The parts by angular momentum are those within its PAW sphere, which misses much of a diffuse orbital and can take in some of a neighbour's. Places are in Å from the defect's middle. They and the axes are in the Cartesian frame of the primitive cell below. A small v is a vacancy.", "notes": ["Spin lies in the d shell of Hf. Except in high-spin d⁵ and octahedral d³, the missing orbital term can change its couplings by up to a factor of three, or even their sign.", "The quadrupole coupling of Al may be somewhat too small, through its PAW file."], "structure_in_HSE06": {"in_words": "One H lies between the sites, with 2 Al at 1.77 Å and 1 Hf at 1.96 Å. One Hf lies 0.38 Å from a 6-fold site of Al, with 1 H at 1.96 Å and 6 O at 2.03 to 2.30 Å. Those two atoms are 1.96 Å apart.", "atoms_as_element_x_y_z_spin": ["H 0.27 0.00 -0.94 0.11", "Hf -0.27 0.00 0.94 0.35", "Al -0.60 -1.38 -1.63 0.00", "Al -0.60 1.38 -1.64 0.00", "O -0.26 -1.82 0.05 0.04", "O -0.26 1.82 0.04 0.04", "O 1.50 0.00 2.08 0.09", "O -2.43 0.00 0.77 0.03", "O -1.69 0.00 -2.00 0.01", "O 2.48 0.00 -1.20 0.05", "O -0.63 1.54 2.62 0.00", "O -0.63 -1.54 2.62 0.00", "O 0.70 -1.45 -2.89 0.00", "O 0.70 1.46 -2.90 0.00", "Al 2.59 0.00 0.57 0.20"]}, "spin_on_all_atoms_by_element": {"HSE06": {"Al": 0.24, "H": 0.11, "Hf": 0.35, "O": 0.3}, "DD-PBE0": {"Al": 0.24, "H": 0.11, "Hf": 0.36, "O": 0.29}, "r²SCAN": {"Al": 0.24, "H": 0.1, "Hf": 0.35, "O": 0.3}, "PBEsol": {"Al": 0.27, "H": 0.1, "Hf": 0.3, "O": 0.33}}, "isotopes": {"¹⁷⁷Hf": {"I": "7/2", "γ/2π_MHz/T": 1.728, "Q_barn": 3.37, "natural_abundance_percent": 18.6, "tests_on_radicals": {"with pure d spin": "none", "with s-like spin": {"all_electron_a_in_HSE06_MHz": 511, "VASP's_error_percent": {"HSE06": 10, "r²SCAN": 10, "PBEsol": 12}}, "VASP's_error_in_b_in_HSE06_percent": -7}}, "¹H": {"I": "1/2", "γ/2π_MHz/T": 42.577, "natural_abundance_percent": 99.9885, "tests_on_radicals": {"with s-like spin": {"all_electron_a_in_HSE06_MHz": 1440, "VASP's_error_percent": {"HSE06": 0, "r²SCAN": 1, "PBEsol": 0}}}}, "²⁷Al": {"I": "5/2", "γ/2π_MHz/T": 11.103, "Q_barn": 0.1466, "natural_abundance_percent": 100.0, "tests_on_radicals": {"with s-like spin": {"all_electron_a_in_HSE06_MHz": 640, "VASP's_error_percent": {"HSE06": -1, "r²SCAN": -5, "PBEsol": 0}}, "with pure p spin": {"all_electron_a_in_HSE06_MHz": -118, "VASP's_error_percent": {"HSE06": 4, "r²SCAN": 11, "PBEsol": -4}}, "VASP's_error_in_b_in_HSE06_percent": 0}}, "¹⁷O": {"I": "5/2", "γ/2π_MHz/T": -5.774, "Q_barn": -0.0256, "natural_abundance_percent": 0.038, "tests_on_radicals": {"with s-like spin": {"all_electron_a_in_HSE06_MHz": -275, "VASP's_error_percent": {"HSE06": 3, "r²SCAN": 15, "PBEsol": 6}}, "with pure p spin": {"all_electron_a_in_HSE06_MHz": -58.8, "VASP's_error_percent": {"HSE06": 5, "r²SCAN": 69, "PBEsol": 19}}, "VASP's_error_in_b_in_HSE06_percent": 2}}}, "about_the_shells": "No symmetry was imposed on the runs. The approximate point group has those of the crystal's operations that keep the nearby atoms within 0.07 Å (0.2 Å in a flexible network, if its bonds match), and the main spins and their couplings within 15%, in HSE06 or on a mesh if one was run. Spins and tensors are averaged over it, since the supercell and its k-point often have less symmetry than the defect. Where they split like nuclei by more than that, the group found is too low. A shell is the nuclei of one element that lie about as far from the defect's middle and whose principal values match within about 5% of the largest, by symmetry or by chance. Its values are their mean, and its place, neighbours and axis are those of one of them. Only the defect's own atoms, those with the most spin and the most strongly coupled are given, and none that lies nearly as close to the defect's image in the next cell. The values are for one frozen structure, whose spin can be gathered on fewer atoms than ESR finds. A real centre that hops or tunnels between like distortions shows their average, and one on another of the host's sites may differ.", "approximate_point_group": "Cs", "shells": [{"nucleus": "¹⁷⁷Hf", "count": 1, "role": "the defect's own and the one with the most spin in HSE06", "place_Å": "-0.27 0.00 0.94", "neighbours": "1 H at 1.96 Å and 6 O at 2.03 to 2.30 Å", "spin_on_each_atom": {"HSE06": 0.354, "DD-PBE0": 0.361, "r²SCAN": 0.347, "PBEsol": 0.305}, "spin_in_its_sphere_in_HSE06": {"s": 0.005, "p": 0.007, "d": 0.318}, "isotropic_a_MHz": {"HSE06": 94.1, "DD-PBE0": 90.3, "r²SCAN": 98.5, "PBEsol": 106}, "axial_b_MHz": {"HSE06": -12.5, "DD-PBE0": -12.7, "r²SCAN": -10.9, "PBEsol": -11.6}, "principal_values_in_HSE06_MHz": [118, 95.6, 69.2]}, {"nucleus": "¹H", "count": 1, "role": "the defect's own", "place_Å": "0.27 0.00 -0.94", "from_the_nearest_atom_with_the_most_spin_Å": 1.96, "neighbours": "2 Al at 1.77 Å and 1 Hf at 1.96 Å", "spin_on_each_atom": {"HSE06": 0.107, "DD-PBE0": 0.109, "r²SCAN": 0.104, "PBEsol": 0.097}, "spin_in_its_sphere_in_HSE06": {"s": -0.006, "p": 0.003}, "isotropic_a_MHz": {"HSE06": -24.5, "DD-PBE0": -26.2, "r²SCAN": -23.2, "PBEsol": -14.5}, "axial_b_MHz": {"HSE06": 7.83, "DD-PBE0": 7.94, "r²SCAN": 7.91, "PBEsol": 6.79}, "principal_values_in_HSE06_MHz": [-37.7, -26.9, -8.82], "axis_of_b_in_HSE06": "0.54 0.00 0.84"}, {"nucleus": "²⁷Al", "count": 1, "place_Å": "2.59 0.00 0.57", "from_the_nearest_atom_with_the_most_spin_Å": 2.88, "neighbours": "4 O at 1.77 to 1.86 Å", "spin_on_each_atom": {"HSE06": 0.2, "DD-PBE0": 0.199, "r²SCAN": 0.201, "PBEsol": 0.194}, "spin_in_its_sphere_in_HSE06": {"s": 0.021, "p": 0.036, "d": 0.018}, "isotropic_a_MHz": {"HSE06": 196, "DD-PBE0": 188, "r²SCAN": 207, "PBEsol": 217}, "axial_b_MHz": {"HSE06": 16.5, "DD-PBE0": 16.4, "r²SCAN": 16.7, "PBEsol": 15.5}, "principal_values_in_HSE06_MHz": [229, 181, 177], "axis_of_b_in_HSE06": "0.97 0.00 0.25", "quadrupole_coupling_eQVzz/h_MHz": {"HSE06": -4.79, "DD-PBE0": -4.83, "r²SCAN": -4.51, "PBEsol": -4.76}, "η_in_HSE06": 0.5}, {"nucleus": "¹⁷O", "count": 1, "place_Å": "2.48 0.00 -1.20", "from_the_nearest_atom_with_the_most_spin_Å": 3.48, "neighbours": "3 Al at 1.77 to 1.82 Å", "spin_on_each_atom": {"HSE06": 0.054, "DD-PBE0": 0.054, "r²SCAN": 0.056, "PBEsol": 0.056}, "spin_in_its_sphere_in_HSE06": {"s": 0.008, "p": 0.035}, "isotropic_a_MHz": {"HSE06": -68.6, "DD-PBE0": -67.9, "r²SCAN": -71.9, "PBEsol": -71.8}, "core's_part_of_a_in_HSE06_MHz": 5.19, "axial_b_MHz": {"HSE06": -7.98, "DD-PBE0": -8.0, "r²SCAN": -8.42, "PBEsol": -7.66}, "principal_values_in_HSE06_MHz": [-84.5, -60.9, -60.3], "axis_of_b_in_HSE06": "-0.68 0.00 0.73", "quadrupole_coupling_eQVzz/h_MHz": {"HSE06": 3.6, "DD-PBE0": 3.65, "r²SCAN": 3.45, "PBEsol": 3.25}, "η_in_HSE06": 0.09}, {"nucleus": "¹⁷O", "count": 1, "place_Å": "1.50 0.00 2.08", "from_the_nearest_atom_with_the_most_spin_Å": 2.1, "neighbours": "3 Al at 1.86 to 1.94 Å and 1 Hf at 2.10 Å", "spin_on_each_atom": {"HSE06": 0.092, "DD-PBE0": 0.092, "r²SCAN": 0.093, "PBEsol": 0.09}, "spin_in_its_sphere_in_HSE06": {"s": 0.006, "p": 0.039}, "isotropic_a_MHz": {"HSE06": -55.1, "DD-PBE0": -54.3, "r²SCAN": -64.3, "PBEsol": -59.1}, "core's_part_of_a_in_HSE06_MHz": 6.6, "axial_b_MHz": {"HSE06": -11.6, "DD-PBE0": -11.7, "r²SCAN": -11.7, "PBEsol": -10.6}, "principal_values_in_HSE06_MHz": [-78.3, -43.8, -43.3], "axis_of_b_in_HSE06": "-0.43 0.00 0.91", "quadrupole_coupling_eQVzz/h_MHz": {"HSE06": 1.7, "DD-PBE0": 1.71, "r²SCAN": 1.66, "PBEsol": 1.64}, "η_in_HSE06": 0.59}, {"nucleus": "¹⁷O", "count": 1, "place_Å": "-2.43 0.00 0.78", "from_the_nearest_atom_with_the_most_spin_Å": 2.16, "neighbours": "2 Al at 1.75 Å and 1 Hf at 2.16 Å", "spin_on_each_atom": {"HSE06": 0.026, "DD-PBE0": 0.026, "r²SCAN": 0.027, "PBEsol": 0.027}, "spin_in_its_sphere_in_HSE06": {"s": 0.002, "p": 0.009}, "isotropic_a_MHz": {"HSE06": -23.6, "DD-PBE0": -22.8, "r²SCAN": -27.6, "PBEsol": -29.6}, "core's_part_of_a_in_HSE06_MHz": 1.19, "axial_b_MHz": {"HSE06": -2.5, "DD-PBE0": -2.53, "r²SCAN": -2.58, "PBEsol": -2.37}, "principal_values_in_HSE06_MHz": [-28.6, -21.2, -21.1], "axis_of_b_in_HSE06": "0.57 0.00 0.82", "quadrupole_coupling_eQVzz/h_MHz": {"HSE06": 3.54, "DD-PBE0": 3.55, "r²SCAN": 3.4, "PBEsol": 3.32}, "η_in_HSE06": 0.11}, {"nucleus": "²⁷Al", "count": 2, "place_Å": "1.18 -1.47 3.30", "from_the_nearest_atom_with_the_most_spin_Å": 3.13, "neighbours": "6 O at 1.86 to 2.06 Å", "spin_on_each_atom": {"HSE06": 0.004, "DD-PBE0": 0.004, "r²SCAN": 0.004, "PBEsol": 0.005}, "spin_in_its_sphere_in_HSE06": {"s": 0.002, "p": 0.001}, "isotropic_a_MHz": {"HSE06": 19.5, "DD-PBE0": 17.7, "r²SCAN": 20.5, "PBEsol": 30.0}, "axial_b_MHz": {"HSE06": 0.98, "DD-PBE0": 0.97, "r²SCAN": 0.98, "PBEsol": 0.95}, "principal_values_in_HSE06_MHz": [21.5, 18.6, 18.5], "axis_of_b_in_HSE06": "-0.07 0.71 -0.70", "quadrupole_coupling_eQVzz/h_MHz": {"HSE06": 5.14, "DD-PBE0": 5.19, "r²SCAN": 4.9, "PBEsol": 4.96}, "η_in_HSE06": 0.4}, {"nucleus": "¹⁷O", "count": 1, "place_Å": "-1.69 0.00 -2.00", "from_the_nearest_atom_with_the_most_spin_Å": 3.27, "neighbours": "3 Al at 1.79 Å", "spin_on_each_atom": {"HSE06": 0.01, "DD-PBE0": 0.01, "r²SCAN": 0.011, "PBEsol": 0.01}, "spin_in_its_sphere_in_HSE06": {"s": 0.001, "p": 0.006}, "isotropic_a_MHz": {"HSE06": -10.1, "DD-PBE0": -10.7, "r²SCAN": -10.7, "PBEsol": -6.52}, "core's_part_of_a_in_HSE06_MHz": 0.99, "axial_b_MHz": {"HSE06": -1.68, "DD-PBE0": -1.69, "r²SCAN": -1.84, "PBEsol": -1.66}, "principal_values_in_HSE06_MHz": [-13.5, -8.59, -8.31], "axis_of_b_in_HSE06": "0.66 0.00 0.75", "quadrupole_coupling_eQVzz/h_MHz": {"HSE06": 2.95, "DD-PBE0": 2.96, "r²SCAN": 2.81, "PBEsol": 2.73}, "η_in_HSE06": 0.21}], "agreement_between_methods": {"about": "Each is against HSE06. The overlap is 1 − Σ|s − s′|/Σ(|s| + |s′|) over all atoms, and is 1 where their spins are the same. The counts and the mean are over the shells above that have a principal value of 5 MHz or more in HSE06, and the mean is of the changes' sizes, in the principal value whose axis lies nearest to that of HSE06's largest.", "DD-PBE0": {"overlap_of_the_atoms'_spins": 0.99, "shells_with_the_same_sign_of_a": "8 of 8", "same_strongest_shell": true, "mean_change_in_the_largest_principal_value_percent": 4}, "r²SCAN": {"overlap_of_the_atoms'_spins": 0.99, "shells_with_the_same_sign_of_a": "8 of 8", "same_strongest_shell": true, "mean_change_in_the_largest_principal_value_percent": 7}, "PBEsol": {"overlap_of_the_atoms'_spins": 0.93, "shells_with_the_same_sign_of_a": "8 of 8", "same_strongest_shell": true, "mean_change_in_the_largest_principal_value_percent": 19}}, "host_crystal": {"space_group": "C2/m", "primitive_cell_Å": ["0.0000 2.9100 0.0000", "-1.3533 0.0000 5.4554", "5.9045 -1.4550 -0.0128"], "supercell_matrix": [[4, -1, 0], [1, -1, -2], [3, 2, 1]], "nearest_image_Å": 12.9}, "run_times": ["a rough start in PBEsol or PBEsol+U, an HSE06 relaxation, and the couplings in HSE06 and then in the three other methods, in VASP (191 atoms): 6,137 s on 16 vCPUs (AMD EPYC)."]}